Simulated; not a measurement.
{"formula": "SrPdF5", "space_group": "C2/c", "property": "Bader charges", "method": {"name": "r²SCAN, with Bader's analysis of the density", "program": "our DFT code", "known_error": "In our tests on over 100 crystals, our DFT code's and VASP's mean charges of an element differed by 0.01 e in the median, and by about 0.3 e at most, in perchlorates, where our DFT code's match a calculation with all the electrons."}, "notes": ["A Bader charge is not an oxidation state: in a salt it's usually smaller, and in an alloy it also counts how the atoms share the space.", "Our own script averages the atoms' charges, and gives any maximum of the density on a bond between two like atoms of a non-metal or metalloid to those atoms.", "The remaining notes are on the crystal's structure and ground state.", "r²SCAN can choose the wrong magnetic order, or give one to a crystal that really has none."], "caution": "The crystal's structure or ground state is in some doubt; see the notes after the results.", "structure": {"cell": {"a": 9.561, "b": 6.575, "c": 8.405, "beta": 116.18}, "sites": [["Sr", "4e", 0, 0.4534, 0.25], ["Pd", "4a", 0, 0, 0], ["F", "4e", 0, 0.0707, 0.25], ["F", "8f", 0.0079, 0.2987, 0.9771], ["F", "8f", 0.2248, 0.0136, 0.6141]], "relaxed_in": "r²SCAN", "starting_structure": "a calculated one from the Alexandria database"}, "values": {"mean_charges_e": {"Sr": 1.76, "Pd": 1.63, "F": -0.68}, "mean_basin_volumes_Å3": {"Sr": 17.4, "Pd": 12.4, "F": 16.6}}, "ground_state": {"method": "r²SCAN", "program": "our DFT code", "energy_above_hull_meV_per_atom": 27, "magnetic_order": "antiferromagnetic"}, "notes_on_the_results": {"notes": ["The basins leave out 5% of the cell, where the density is under 0.001 electrons per bohr³.", "The remaining notes are on the crystal's structure and ground state.", "Without a U, the gap in r²SCAN of a compound with moments on an open d shell can be several times too narrow."]}, "run_times": {"this_property": ["Our DFT code, r²SCAN single point with Bader charges (14 atoms, 189 k-points, spin-polarised): 54 s on 16 vCPUs (AMD EPYC)."]}}